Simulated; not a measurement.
{"formula": "ScMg2Au3", "space_group": "P-3m1", "property": "relaxed structure and formation energy", "method": {"name": "r²SCAN", "program": "our DFT code", "known_error": "On alloys and other crystals with few anions or none in our tests, it missed measured formation enthalpies by 0.05 eV per atom and volumes by 1.5% on average. Its competing phases and elements may have used any of our builds. Put on one zero, their energies agreed within 0.13 meV per atom in nine of ten, but about one magnetic run in fifty ended in another state."}, "notes": ["A learned potential took the relaxation's first steps, and DFT finished it. No distortion of lower symmetry was looked for, except any that an order of spins or orbitals brings, so the crystal may be unstable against one.", "The values with spin–orbit coupling rest on a further run, with no atom moved. All the others leave it out. In our tests on six compounds, our DFT code and VASP differed by 0.01 eV per atom on average in the coupling's effect on the formation energy.", "The hull is built from a list of measured and predicted phases of these elements, in the same method. Most of those were relaxed by a learned potential and then loosely by DFT, which in a few left the potential's cell as it was.", "In our tests the cohesive energies of 22 transition metals missed by 0.4 eV per atom on average, and a compound carries its elements' errors in proportion.", "The states at the Fermi level are averaged over about 0.1 eV.", "A label such as Mg1 counts that element's sites, in the structure's order.", "The formation energy is relative to hcp Sc (ferromagnetic in r²SCAN, unlike the real metal; the moments lower that metal by about 40 meV per Sc atom), hcp Mg and fcc Au.", "Our list of phases has no other structure of this formula, so none was compared."], "values": {"formation_energy_eV_per_atom": -0.716, "energy_above_hull_meV_per_atom": 8, "cohesive_energy_eV_per_atom": 3.67, "band_gap_eV": 0.0, "states_at_fermi_level_per_eV_per_atom": 0.42, "unenhanced_sommerfeld_coefficient_mJ_per_K2_per_mol_of_atoms": 0.98, "density_g_per_cm3": 10.45, "volume_Å3_per_atom": 18.13, "magnetic_order": "none", "formation_energy_with_spin_orbit_eV_per_atom": -0.736, "band_gap_with_spin_orbit_eV": 0.0, "states_at_fermi_level_with_spin_orbit_per_eV_per_atom": 0.4, "dimensions_of_bonding": 3, "is_polar": false, "nearest_neighbours_Å": {"Mg–Au": 2.83, "Sc–Au": 2.85}, "neighbours": {"Sc": "8 Au (4 at 2.85 and 4 at 2.88 Å) and 6 Mg (3 at 3.30 and 3 at 3.35 Å)", "Mg1": "8 Au (2 at 2.86 and 6 at 2.88 Å) and 6 Sc at 3.30 Å", "Mg2": "8 Au (2 at 2.85 and 6 at 2.88 Å) and 6 Mg at 3.28 Å", "Mg3": "8 Au at 2.83 to 2.88 Å, 3 Mg at 3.28 Å and 3 Sc at 3.35 Å", "Au1": "5 Mg (1 at 2.85, 1 at 2.86 and 3 at 2.88 Å), 3 Sc at 2.88 Å and 6 Au at 3.29 Å", "Au2": "7 Mg (1 at 2.83, 3 at 2.84 and 3 at 2.88 Å), 1 Sc at 2.85 Å and 6 Au (3 at 3.29 and 3 at 3.34 Å)", "Au3": "4 Sc (3 at 2.85 and 1 at 2.88 Å), 4 Mg (1 at 2.87 and 3 at 2.88 Å) and 6 Au (3 at 3.29 and 3 at 3.36 Å)"}, "lowest_mixture_of_other_formulas": [{"formula": "ScMgAu2", "space_group": "Fm-3m", "share_of_atoms": 0.667, "formation_energy_eV_per_atom": -0.781, "structure_is_from": "the Materials Project"}, {"formula": "MgAu", "space_group": "Pm-3m", "share_of_atoms": 0.333, "formation_energy_eV_per_atom": -0.61, "structure_is_from": "the Materials Project"}], "energy_above_that_mixture_meV_per_atom": 8}, "structure": {"cell": {"a": 4.687, "c": 11.436}, "sites": [["Sc", "2d", "1/3", "2/3", 0.1652], ["Mg", "1a", 0, 0, 0], ["Mg", "1b", 0, 0, 0.5], ["Mg", "2d", "1/3", "2/3", 0.6622], ["Au", "2c", 0, 0, 0.2504], ["Au", "2d", "1/3", "2/3", 0.4146], ["Au", "2d", "1/3", "2/3", 0.9129]], "relaxed_in": "r²SCAN", "before_relaxation": {"source": "a calculated one from the Alexandria database", "space_group": "P-3m1", "cell": {"a": 4.723, "c": 11.558}, "sites": [["Sc", "2d", "1/3", "2/3", 0.1645], ["Mg", "1a", 0, 0, 0], ["Mg", "1b", 0, 0, 0.5], ["Mg", "2d", "1/3", "2/3", 0.6631], ["Au", "2c", 0, 0, 0.2502], ["Au", "2d", "1/3", "2/3", 0.4137], ["Au", "2d", "1/3", "2/3", 0.913]]}}, "notes_on_the_results": {"notes": ["The relaxed crystal is itself among the listed phases, one from Alexandria.", "No lower state came from starting with parallel or opposed spins."]}, "run_times": {"relaxation_and_ground_state": ["The learned potential PET-MAD, first guess at the structure, which DFT may not use (12 atoms): 10 s on 4 vCPUs (AMD EPYC).", "Our DFT code, r²SCAN single point, 12 runs: from 4 s (12 atoms, 144 k-points, light settings) to 96 s (24 atoms, 72 k-points, spin-polarised, light settings) on 4 vCPUs, summing to 5.9 min.", "Our DFT code, r²SCAN relaxation (12 atoms, 243 k-points, 5 steps): 38 s on 4 vCPUs (Intel Xeon Platinum 8375C).", "Our DFT code, r²SCAN single point with band energies (12 atoms, 243 k-points, bands at 139 k-points): 60 s on 4 vCPUs (Intel Xeon Platinum 8259CL).", "Our DFT code, r²SCAN single point with density of states (12 atoms, 72 k-points, 576-point k-mesh for the density of states): 11 s on 4 vCPUs (Intel Xeon 6975P-C).", "Our DFT code, r²SCAN+SOC single point with density of states (12 atoms, 72 k-points, 576-point k-mesh for the density of states): 82 s on 4 vCPUs (Intel Xeon Platinum 8375C).", "Together these used 37 vCPU-minutes."]}}